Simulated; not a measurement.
{"formula": "V3CrIr6", "space_group": "P2_1/m", "property": "orbital make-up of the electronic states", "method": {"name": "r²SCAN, with Löwdin's projections of the states", "program": "our DFT code", "known_error": "In our tests on 61 crystals, our DFT code and VASP agreed within 0.05 eV on a centre and 1 point on a share nine times in ten, but another choice of orbitals often changes a share by 10 to 60% of itself, and typically moves a centre by 0.1 eV, or by 0.3 for an early metal's d and 0.7 for a metal's p."}, "notes": ["Our DFT code projects the states on free atoms' orbitals, made orthogonal by Löwdin's method, and our own script averages over energy, so counts and shares are approximate.", "A shell's centre is the mean energy of the middle 80% of its filled states, over all its element's atoms, and its marks are the means around their 10% and 90% points. Its count includes its share of the bonds, so a formally empty shell has one too.", "Energies are from the Fermi level, and states are counted down to −12 eV, or −17 for V 3d and Cr 3d. A shell may have gaps between its marks, so its centre is a mean and needn't be a level. Weight in a distant band can pull a mark far out, and the centre too.", "Densities of states are of both spins, and are converged to about 5%, except beside narrow peaks and in dips. Those at the Fermi level are averaged over about 0.1 eV, so beside a steep edge they take in its tail.", "The rest of the states lies in shells that aren't named, such as most elements' outer s, or in no orbital, as between the atoms. Most metals' empty p shells aren't projected on, so their neighbours' counts and shares take in part of that weight.", "These states are calculated without spin–orbit coupling, which would split Ir 5d.", "The remaining notes are on the crystal's structure and ground state.", "r²SCAN puts the magnetic metals Cr, Fe and Co too low in energy beside many of their compounds, so one that has been made can seem unstable, most of all where that element is among its competing phases.", "A non-collinear magnetic order, of which none was calculated, may be lower.", "r²SCAN can give a metal moments that are too large, or that the real one lacks, and can choose the wrong order."], "caution": "The crystal's structure or ground state is in some doubt; see the notes after the results.", "structure": {"cell": {"a": 7.186, "b": 4.315, "c": 9.404, "beta": 109.88}, "sites": [["V", "2e", 0.0943, 0.25, 0.2288], ["V", "2e", 0.2998, 0.25, 0.0317], ["V", "2e", 0.6907, 0.25, 0.6346], ["Cr", "2e", 0.9013, 0.25, 0.4322], ["Ir", "2e", 0.0893, 0.25, 0.7266], ["Ir", "2e", 0.2898, 0.25, 0.5266], ["Ir", "2e", 0.4982, 0.25, 0.331], ["Ir", "2e", 0.4967, 0.25, 0.831], ["Ir", "2e", 0.6997, 0.25, 0.1319], ["Ir", "2e", 0.8905, 0.25, 0.9292]], "relaxed_in": "r²SCAN", "starting_structure": "a calculated one from the Alexandria database"}, "values": {"filled_shells": {"V 3d": {"electrons_per_atom": 3.9, "centre_eV": -2.09, "lower_mark_eV": -5.4, "upper_mark_eV": -0.3}, "Cr 3d": {"electrons_per_atom": 5.0, "centre_eV": -2.21, "lower_mark_eV": -5.1, "upper_mark_eV": -0.5}, "Ir 5d": {"electrons_per_atom": 7.9, "centre_eV": -3.58, "lower_mark_eV": -6.0, "upper_mark_eV": -1.0}}, "states_at_the_fermi_level_per_eV_per_atom": 0.65, "mean_states_per_eV_per_atom_in_ranges_from_the_fermi_level": {"−1.5 to 0 eV": 1.06, "−0.3 to 0 eV": 0.96, "0 to 0.3 eV": 0.45, "0 to 1.5 eV": 0.8}, "shares_at_the_fermi_level_percent": {"V 3d": 40, "Ir 5d": 38, "Cr 3d": 9, "the rest": 13}, "states_at_the_fermi_level_per_eV_per_atom_of_its_element": {"V 3d": 0.85, "Cr 3d": 0.59, "Ir 5d": 0.41}}, "ground_state": {"method": "r²SCAN", "program": "our DFT code", "energy_above_hull_meV_per_atom": 36, "magnetic_order": "antiferromagnetic"}, "notes_on_the_results": {"notes": ["Within 1.5 eV of the Fermi level the density of states, per eV and atom and averaged over about 0.1 eV, is highest (1.24) at +1.35 eV. Within 1.5 eV of the Fermi level it is lowest (0.41) at +0.25 eV.", "The remaining notes are on the crystal's structure and ground state.", "In its magnetic order, a distortion shifts atoms by up to 0.02 Å, which is averaged out in the structure that is given."]}, "run_times": {"this_property": ["Our DFT code, r²SCAN single point with density of states (40 atoms, 100 k-points, 648-point k-mesh for the density of states, spin-polarised): 27 min on 16 vCPUs (Intel Xeon)."]}}